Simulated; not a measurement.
{"formula": "Ti5NbO12", "space_group": "C2/m", "property": "surface energy and work function", "of": {"face": "(1 1 -1)", "terminations": ["3 O, with 3 Ti at 0.90 Å beneath it as cut", "3 O, with Ti2Nb at 0.91 Å beneath it as cut"]}, "method": {"name": "r²SCAN on a slab", "program": "dft", "known_error": "In our r²SCAN tests on four faces of Fe and Ni, work functions were 0.25 to 1.0 eV too low, and Fe's mean surface energy matched measurement; other magnets' are untested."}, "notes": ["The slab was started in the crystal's magnetic order, and no other was tried at the face.", "The surface stress is rough: in our test on one face of a metal, it went from 0.8 to 1.9 N/m with the mesh and the thickness.", "The cut breaks 12.1 Ti–O (1.99 to 2.00 Å) and 2.4 Nb–O (2.00 Å) bonds per nm², for the two new faces together.", "The slab's two sides differ, so its energy and stress are their means, and any pair of numbers is in the order of the terminations.", "The slab's atoms weren't shaken in DFT, so any distortion that orders the orbitals at the face may have been missed. In our tests with a U on six faces whose ions have a choice of orbitals, shaking lowered two surface energies, by 12 and 23%.", "The slab is bare and stoichiometric. A learned potential (PET-OMat) chose its cut and starting positions, from which r²SCAN relaxed it, with its middle held. A reconstruction may have been missed, and no other thickness was tried.", "The remaining notes are on the crystal's structure and ground state.", "Without a U, r²SCAN can turn an insulating oxide or halide with moments into a metal.", "r²SCAN can give a metal moments that are too large, or that the real one lacks, and can choose the wrong order."], "caution": "Some of these results are doubtful; see the notes after them.", "structure": {"cell": {"a": 8.843, "b": 6.575, "c": 7.188, "beta": 113.24}, "sites": [["Ti", "2a", 0, 0, 0], ["Ti", "4i", 0.3377, 0, 0.3268], ["Ti", "4i", 0.3385, 0, 0.8374], ["Nb", "2c", 0, 0, 0.5], ["O", "4g", 0, 0.3044, 0], ["O", "4i", 0.1021, 0, 0.2958], ["O", "4i", 0.2311, 0, 0.0349], ["O", "4i", 0.4341, 0, 0.6289], ["O", "8j", 0.1682, 0.1973, 0.6681]], "relaxed_in": "r²SCAN", "starting_structure": "a calculated one from the Materials Project", "slab": {"atoms": 54, "thickness_A": 13.9, "surface_cell": {"a": 5.51, "b": 7.55, "gamma": 84.8}}}, "values": {"mean_surface_energy_J_per_m2": 0.96, "work_function_eV": [5.28, 4.9], "mean_tensile_surface_stress_averaged_over_directions_N_per_m": 0.3, "outer_atoms_move_out_from_slab_middle_A": [{"O": 0.04}, {"O": 0.06}]}, "ground_state": {"method": "r²SCAN", "program": "dft", "energy_above_hull_meV_per_atom": 12, "magnetic_order": "ferromagnetic", "kind_of_order_is_decided_in_this_method": false}, "notes_on_the_results": {"notes": ["In r²SCAN+U (U = 1.4 eV on Ti) the crystal is a metal. Here it's relaxed and cut without the U, which our slabs keep only for closed shells, or for magnets with a clear gap. The slab's d or f electrons may still have settled in other orbitals than the crystal's, which isn't checked directly.", "The remaining notes are on the crystal's structure and ground state.", "The magnetic order is undecided, since the lowest states are too close to rank with confidence.", "The ground state's Fermi level lies about 0.3 eV above a gap of about 2.3 eV, with 1 electron between them for every 18 atoms."]}, "run_times": {"this_property": ["The learned potential PET-OMat, first guess at the structure, which DFT may not use (18 atoms): 8 s on 4 vCPUs (AMD EPYC).", "The learned potential PET-OMat, screening and relaxations of candidate slabs, 4 runs: from 65 s (at most 96 atoms, 1 face) to 5.0 min (at most 96 atoms, 14 faces) on 16 vCPUs, summing to 13 min.", "r²SCAN relaxation in a fixed cell (72 atoms, 30 k-points, spin-polarised, cell with vacuum, 7 steps): 3.7 min on 16 vCPUs (Intel Xeon).", "r²SCAN single point, 2 runs (spin-polarised): 6 s (18 atoms, 1,120 k-points) and 8 s (72 atoms, 56 k-points, cell with vacuum) on one H100 GPU.", "r²SCAN single point (18 atoms, 1,120 k-points, spin-polarised): 2.0 min on 16 vCPUs (Intel Xeon).", "r²SCAN relaxation in a fixed cell, 2 runs (spin-polarised, cell with vacuum): 3.4 min (72 atoms, 21 k-points, 7 steps) and 4.4 min (54 atoms, 35 k-points, 9 steps) on 16 vCPUs (AMD EPYC).", "r²SCAN single point, 3 runs (spin-polarised): from 3.3 min (72 atoms, 40 k-points, cell with vacuum) to 4.4 min (54 atoms, 80 k-points, cell with vacuum) on 16 vCPUs (AMD EPYC), summing to 12 min.", "Together these used 10 vCPU-hours and 14 s of an H100.", "These runs were for 3 cuts of its faces together."]}}